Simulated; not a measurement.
{"series": "On amorphous ZrF₄, one Zr atom takes one C₂H₅ after another", "what_changes": "their number", "about": "These values are gathered from the members' own records, and the series may have further members that aren't given here. A pair of members is compared in the methods that have both. The methods disagree on it if two put it in opposite orders, each by more than any stated margin, and it's otherwise too close to tell if one is within that margin. Signs are counted likewise. A percentage is null where the mean size is within the margin. Agreement between methods doesn't show that they're right.", "quantities": [{"quantity": "the energy to take up the last ligand from its acid, in eV", "methods_and_checks": ["A model of a step in thermal atomic layer etching. Materials and reagents are varied systematically, so this pair needn't be a known or workable etch. Each value is the energy of its equation's right side less the left, so a large positive one is a very unfavourable step. What isn't in square brackets is a gas. Each gas is the one written molecule, though some would condense or form dimers, as those of Al and Ga do strongly. Plane-wave PAW DFT, with no zero-point terms. Learned potentials proposed the structures, r²SCAN+rVV10 converged them, and any other method is a single point on those. RPBE has no dispersion term, so can put a state that dispersion binds, as it does a large adsorbed molecule, far too high. This sort missed our check against the temperatures at which chlorosilanes and TiCl₄ begin to etch fluoride powders, which tests only an order. Over 17 cases, the energy of an atom's whole removal from one flat face in r²SCAN+rVV10 put 28 of 38 like pairs (74%) in the measured order, where the mark was 75% and chance gives 50%. Those cases rest on seven slabs, and no other ligand or sort of surface was tested. With two or more ligands on the atom, one search alone can miss a far lower form. "], "members": [{"member": "1", "note": "[surface] + C₂H₆ → [Zr with 1 C₂H₅] + HF. Its own record lists a doubt.", "r²SCAN+rVV10": 2.32, "HSE06-D3(BJ)": 2.11, "rev-vdW-DF2": 2.24, "RPBE": 2.38, "ωB97M-V": 2.34}, {"member": "2", "note": "[Zr with 1 C₂H₅] + C₂H₆ → [Zr with 2 C₂H₅] + HF. With 2 C₂H₅, a form with a ligand on a neighbouring atom may lie lower. Its own record lists a doubt.", "r²SCAN+rVV10": 2.63, "HSE06-D3(BJ)": 2.46, "rev-vdW-DF2": 2.54, "RPBE": 2.66, "ωB97M-V": 2.55}, {"member": "3", "note": "[Zr with 2 C₂H₅] + C₂H₆ → [Zr with 3 C₂H₅] + HF. With 2 C₂H₅, a form with a ligand on a neighbouring atom may lie lower. With 3 C₂H₅, a form with a ligand on a neighbouring atom may lie lower. Its own record lists a doubt.", "r²SCAN+rVV10": 2.84, "HSE06-D3(BJ)": 2.73, "rev-vdW-DF2": 2.79, "RPBE": 3.44, "ωB97M-V": 2.85}, {"member": "4", "note": "[Zr with 3 C₂H₅] + C₂H₆ → [Zr with 4 C₂H₅] + HF. With 3 C₂H₅, a form with a ligand on a neighbouring atom may lie lower. With 4 C₂H₅, a form with a ligand on a neighbouring atom may lie lower. With 4 C₂H₅, a ligand is mainly bonded to a neighbouring Zr atom. Its own record lists a doubt.", "r²SCAN+rVV10": 3.08, "HSE06-D3(BJ)": 2.92, "rev-vdW-DF2": 2.96, "RPBE": 3.34, "ωB97M-V": 3.08}], "agreement": {"margin": 0.03, "all methods but RPBE": {"on_each_member's_sign": {"agree": 4, "disagree": 0}, "on_each_pair's_order": {"agree": 6, "disagree": 0}}, "all methods": {"on_each_member's_sign": {"agree": 4, "disagree": 0}, "on_each_pair's_order": {"agree": 5, "disagree": 1}}, "HSE06-D3(BJ) against r²SCAN+rVV10": {"on_each_member's_sign": {"agree": 4, "disagree": 0}, "on_each_pair's_order": {"agree": 6, "disagree": 0}, "mean_difference": -0.162, "mean_absolute_difference_as_percent_of_the_mean_size": 6.0, "mean_absolute_difference_in_changes_between_members_as_percent_of_their_mean_size": 12.4}, "rev-vdW-DF2 against r²SCAN+rVV10": {"on_each_member's_sign": {"agree": 4, "disagree": 0}, "on_each_pair's_order": {"agree": 6, "disagree": 0}, "mean_difference": -0.085, "mean_absolute_difference_as_percent_of_the_mean_size": 3.1, "mean_absolute_difference_in_changes_between_members_as_percent_of_their_mean_size": 8.8}, "ωB97M-V against r²SCAN+rVV10": {"on_each_member's_sign": {"agree": 4, "disagree": 0}, "on_each_pair's_order": {"agree": 6, "disagree": 0}, "mean_difference": -0.0125, "mean_absolute_difference_as_percent_of_the_mean_size": 1.0, "mean_absolute_difference_in_changes_between_members_as_percent_of_their_mean_size": 12.4}, "RPBE against r²SCAN+rVV10": {"on_each_member's_sign": {"agree": 4, "disagree": 0}, "on_each_pair's_order": {"agree": 5, "disagree": 1}, "mean_difference": 0.238, "mean_absolute_difference_as_percent_of_the_mean_size": 8.7, "mean_absolute_difference_in_changes_between_members_as_percent_of_their_mean_size": 76.7}}}, {"quantity": "the energy for the atom to leave with its ligands, in eV", "methods_and_checks": ["A model of a step in thermal atomic layer etching. Materials and reagents are varied systematically, so this pair needn't be a known or workable etch. Each value is the energy of its equation's right side less the left, so a large positive one is a very unfavourable step. What isn't in square brackets is a gas. Each gas is the one written molecule, though some would condense or form dimers, as those of Al and Ga do strongly. Plane-wave PAW DFT, with no zero-point terms. Learned potentials proposed the structures, r²SCAN+rVV10 converged them, and any other method is a single point on those. RPBE has no dispersion term, so can put a state that dispersion binds, as it does a large adsorbed molecule, far too high. This sort missed our check against the temperatures at which chlorosilanes and TiCl₄ begin to etch fluoride powders, which tests only an order. Over 17 cases, the energy of an atom's whole removal from one flat face in r²SCAN+rVV10 put 28 of 38 like pairs (74%) in the measured order, where the mark was 75% and chance gives 50%. Those cases rest on seven slabs, and no other ligand or sort of surface was tested. With two or more ligands on the atom, one search alone can miss a far lower form. "], "members": [{"member": "1", "note": "[Zr with 1 C₂H₅] → [vacancy] + ZrF₃(C₂H₅). Its own record lists a doubt.", "r²SCAN+rVV10": 3.08, "HSE06-D3(BJ)": 2.95, "rev-vdW-DF2": 2.53, "ωB97M-V": 3.05}, {"member": "2", "note": "[Zr with 2 C₂H₅] → [vacancy] + ZrF₂(C₂H₅)₂. With 2 C₂H₅, a form with a ligand on a neighbouring atom may lie lower. Its own record lists a doubt.", "r²SCAN+rVV10": 2.99, "HSE06-D3(BJ)": 2.95, "rev-vdW-DF2": 2.51, "ωB97M-V": 3.01}, {"member": "3", "note": "[Zr with 3 C₂H₅] → [vacancy] + ZrF(C₂H₅)₃. With 3 C₂H₅, a form with a ligand on a neighbouring atom may lie lower. Its own record lists a doubt.", "r²SCAN+rVV10": 2.78, "HSE06-D3(BJ)": 2.72, "rev-vdW-DF2": 2.28, "ωB97M-V": 2.75}, {"member": "4", "note": "[Zr with 4 C₂H₅] → [vacancy] + Zr(C₂H₅)₄. With 4 C₂H₅, a form with a ligand on a neighbouring atom may lie lower. With 4 C₂H₅, a ligand is mainly bonded to a neighbouring Zr atom. Its own record lists a doubt.", "r²SCAN+rVV10": 2.4, "HSE06-D3(BJ)": 2.36, "rev-vdW-DF2": 1.95, "ωB97M-V": 2.35}]}, {"quantity": "the energy of the whole removal from this site, in eV", "methods_and_checks": ["A model of a step in thermal atomic layer etching. Materials and reagents are varied systematically, so this pair needn't be a known or workable etch. Each value is the energy of its equation's right side less the left, so a large positive one is a very unfavourable step. What isn't in square brackets is a gas. Each gas is the one written molecule, though some would condense or form dimers, as those of Al and Ga do strongly. Plane-wave PAW DFT, with no zero-point terms. Learned potentials proposed the structures, r²SCAN+rVV10 converged them, and any other method is a single point on those. RPBE has no dispersion term, so can put a state that dispersion binds, as it does a large adsorbed molecule, far too high. This sort missed our check against the temperatures at which chlorosilanes and TiCl₄ begin to etch fluoride powders, which tests only an order. Over 17 cases, the energy of an atom's whole removal from one flat face in r²SCAN+rVV10 put 28 of 38 like pairs (74%) in the measured order, where the mark was 75% and chance gives 50%. Those cases rest on seven slabs, and no other ligand or sort of surface was tested. With two or more ligands on the atom, one search alone can miss a far lower form. "], "members": [{"member": "1", "note": "[surface] + C₂H₆ → [vacancy] + ZrF₃(C₂H₅) + HF. Its own record lists a doubt.", "r²SCAN+rVV10": 5.41, "HSE06-D3(BJ)": 5.06, "rev-vdW-DF2": 4.77, "ωB97M-V": 5.38}, {"member": "2", "note": "[surface] + 2 C₂H₆ → [vacancy] + ZrF₂(C₂H₅)₂ + 2 HF. Its own record lists a doubt.", "r²SCAN+rVV10": 7.95, "HSE06-D3(BJ)": 7.52, "rev-vdW-DF2": 7.29, "RPBE": 6.43, "ωB97M-V": 7.9}, {"member": "3", "note": "[surface] + 3 C₂H₆ → [vacancy] + ZrF(C₂H₅)₃ + 3 HF. Its own record lists a doubt.", "r²SCAN+rVV10": 10.57, "HSE06-D3(BJ)": 10.01, "rev-vdW-DF2": 9.85, "RPBE": 9.01, "ωB97M-V": 10.49}, {"member": "4", "note": "[surface] + 4 C₂H₆ → [vacancy] + Zr(C₂H₅)₄ + 4 HF. Its own record lists a doubt.", "r²SCAN+rVV10": 13.27, "HSE06-D3(BJ)": 12.58, "rev-vdW-DF2": 12.48, "RPBE": 11.69, "ωB97M-V": 13.16}]}, {"quantity": "the energy to take up the last ligand from another reagent, in eV", "methods_and_checks": ["A model of a step in thermal atomic layer etching. Materials and reagents are varied systematically, so this pair needn't be a known or workable etch. Each value is the energy of its equation's right side less the left, so a large positive one is a very unfavourable step. What isn't in square brackets is a gas. Each gas is the one written molecule, though some would condense or form dimers, as those of Al and Ga do strongly. Plane-wave PAW DFT, with no zero-point terms. Learned potentials proposed the structures, r²SCAN+rVV10 converged them, and any other method is a single point on those. RPBE has no dispersion term, so can put a state that dispersion binds, as it does a large adsorbed molecule, far too high. This sort missed our check against the temperatures at which chlorosilanes and TiCl₄ begin to etch fluoride powders, which tests only an order. Over 17 cases, the energy of an atom's whole removal from one flat face in r²SCAN+rVV10 put 28 of 38 like pairs (74%) in the measured order, where the mark was 75% and chance gives 50%. Those cases rest on seven slabs, and no other ligand or sort of surface was tested. With two or more ligands on the atom, one search alone can miss a far lower form. "], "members": [{"member": "1", "note": "[surface] + Zn(C₂H₅)₂ → [Zr with 1 C₂H₅] + ZnF(C₂H₅). Its own record lists a doubt.", "r²SCAN+rVV10": 1.01, "HSE06-D3(BJ)": 0.89, "rev-vdW-DF2": 0.97, "RPBE": 1.1, "ωB97M-V": 1.08}, {"member": "2", "note": "[Zr with 1 C₂H₅] + Zn(C₂H₅)₂ → [Zr with 2 C₂H₅] + ZnF(C₂H₅). With 2 C₂H₅, a form with a ligand on a neighbouring atom may lie lower. Its own record lists a doubt.", "r²SCAN+rVV10": 1.31, "HSE06-D3(BJ)": 1.24, "rev-vdW-DF2": 1.27, "ωB97M-V": 1.29}, {"member": "3", "note": "[Zr with 2 C₂H₅] + Zn(C₂H₅)₂ → [Zr with 3 C₂H₅] + ZnF(C₂H₅). With 2 C₂H₅, a form with a ligand on a neighbouring atom may lie lower. With 3 C₂H₅, a form with a ligand on a neighbouring atom may lie lower. Its own record lists a doubt.", "r²SCAN+rVV10": 1.52, "HSE06-D3(BJ)": 1.51, "rev-vdW-DF2": 1.53, "RPBE": 2.16, "ωB97M-V": 1.59}, {"member": "4", "note": "[Zr with 3 C₂H₅] + Zn(C₂H₅)₂ → [Zr with 4 C₂H₅] + ZnF(C₂H₅). With 3 C₂H₅, a form with a ligand on a neighbouring atom may lie lower. With 4 C₂H₅, a form with a ligand on a neighbouring atom may lie lower. With 4 C₂H₅, a ligand is mainly bonded to a neighbouring Zr atom. Its own record lists a doubt.", "r²SCAN+rVV10": 1.76, "HSE06-D3(BJ)": 1.7, "rev-vdW-DF2": 1.7, "RPBE": 2.06, "ωB97M-V": 1.81}]}, {"quantity": "the energy of the whole removal from this site by that reagent, in eV", "methods_and_checks": ["A model of a step in thermal atomic layer etching. Materials and reagents are varied systematically, so this pair needn't be a known or workable etch. Each value is the energy of its equation's right side less the left, so a large positive one is a very unfavourable step. What isn't in square brackets is a gas. Each gas is the one written molecule, though some would condense or form dimers, as those of Al and Ga do strongly. Plane-wave PAW DFT, with no zero-point terms. Learned potentials proposed the structures, r²SCAN+rVV10 converged them, and any other method is a single point on those. RPBE has no dispersion term, so can put a state that dispersion binds, as it does a large adsorbed molecule, far too high. This sort missed our check against the temperatures at which chlorosilanes and TiCl₄ begin to etch fluoride powders, which tests only an order. Over 17 cases, the energy of an atom's whole removal from one flat face in r²SCAN+rVV10 put 28 of 38 like pairs (74%) in the measured order, where the mark was 75% and chance gives 50%. Those cases rest on seven slabs, and no other ligand or sort of surface was tested. With two or more ligands on the atom, one search alone can miss a far lower form. "], "members": [{"member": "1", "note": "[surface] + Zn(C₂H₅)₂ → [vacancy] + ZrF₃(C₂H₅) + ZnF(C₂H₅). Its own record lists a doubt.", "r²SCAN+rVV10": 4.09, "HSE06-D3(BJ)": 3.84, "rev-vdW-DF2": 3.51, "ωB97M-V": 4.12}, {"member": "2", "note": "[surface] + 2 Zn(C₂H₅)₂ → [vacancy] + ZrF₂(C₂H₅)₂ + 2 ZnF(C₂H₅). Its own record lists a doubt.", "r²SCAN+rVV10": 5.31, "HSE06-D3(BJ)": 5.09, "rev-vdW-DF2": 4.76, "ωB97M-V": 5.38}, {"member": "3", "note": "[surface] + 3 Zn(C₂H₅)₂ → [vacancy] + ZrF(C₂H₅)₃ + 3 ZnF(C₂H₅). Its own record lists a doubt.", "r²SCAN+rVV10": 6.62, "HSE06-D3(BJ)": 6.36, "rev-vdW-DF2": 6.05, "ωB97M-V": 6.71}, {"member": "4", "note": "[surface] + 4 Zn(C₂H₅)₂ → [vacancy] + Zr(C₂H₅)₄ + 4 ZnF(C₂H₅). Its own record lists a doubt.", "r²SCAN+rVV10": 7.99, "HSE06-D3(BJ)": 7.71, "rev-vdW-DF2": 7.41, "RPBE": 6.56, "ωB97M-V": 8.12}]}]}